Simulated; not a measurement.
{"material": "GaN with Be on 25% of the cation sites and Zr on 25% of the cation sites, stress-free", "wanted": "its permittivity, stiffness and piezoelectric constants", "series": ["GaN with 12 X on cation sites and 12 Zr on cation sites, in a cell of 48 formula units, stress-free: the element X changes", "GaN with 12 Be on cation sites and 12 X on cation sites, in a cell of 48 formula units, stress-free: the element X changes", "GaN with n Be on cation sites and n Zr on cation sites, in a cell of 48 formula units, stress-free: the number n changes"], "method": "Plane-wave PAW DFT in our DFT code, at 0 K, in a neutral periodic cell of 48 formula units, Ga24Be12Zr12N48, with a smooth cutoff centred at 570 eV (510 in HSE06). Structures were searched with the learned potential PET-MAD, and relaxed on the forces of r²SCAN+rVV10. The cations are in one fixed quasi-random arrangement. The cell's a and c are relaxed, and it keeps its hexagonal shape. Values in r²SCAN, PBEsol, LDA and HSE06 are each relaxed again in that functional, on its own lattice. Gaps are between the last filled and the first empty level on four k-points that include Γ, after a search for lower electronic states. Optical permittivities and Born charges are by perturbation theory, on k-points that our DFT code refines. The ions' harmonic response, the stiffness and the Berry phases are by finite differences on a shifted 2×2×2 k-mesh, and in HSE06 on those four points.", "definitions": "Permittivities are relative and at fixed strain, stiffnesses are at fixed field, and piezoelectric constants are the proper ones. All are those of one domain, with no part from moving walls, hopping defects or a change of phase. Axis 3 is c, from a cation to the anion that it bonds along c, and the tensors are averaged about it. d33f = e33/C33 and e31f = e31 − e33·C13/C33 are a clamped film's, kt² = e33²/(e33² + ε₀·ε33·C33), and the sound speed is the longitudinal one at open circuit. The effective polar frequency is that at which one vibration with all the Born charges' strength would give the ions' part of the permittivity. The shifts are means along axis 3, for a field or a strain along it, and linearity is tested only there. Coordinations are Hoppe's effective ones.", "known_errors": ["Mean errors of r²SCAN+rVV10 against measurements at room temperature, with marks that were set beforehand: undoped wurtzites' stiffness, 5% on 15 values (mark 10%); undoped wurtzites' piezoelectric constants, 17% on 6 values (mark 20%); undoped wurtzites' static permittivity, 8% on 5 values (mark 15%); d33 in wurtzite alloys other than AlScN, 57% on 4 values (mark 30%), which misses; their gain in d33, 37% on 6 changes with doping (mark 50%); wurtzites' optical permittivity, 12% on 11 values (mark 10%) and 37% on 5 changes with doping (mark 50%), which misses.", "For GaN alone, the sizes were off by these amounts: static permittivity +0 to +1% (2 values); stiffness −2 to +5% (5 values); optical permittivity +1% (1 value).", "Most alloys' measured values are films' or resonators', and laboratories differ by up to about half, so that error may not all be the method's. Strained films, GaN's piezoelectric constants and hosts other than AlN, GaN and ZnO weren't checked against measurements.", "Against denser k-meshes, in three alloys, the semilocal permittivities, stiffnesses and e33 moved by 0.2% at most, and the shears' e by under 2%.", "In 8 polar cells VASP, along our DFT code's patterns of shifts, differed on average by 12.6% in the ions' part of ε33, 1.2% in e33 and 0.3% in C33.", "In 12 nitride alloys, the standard deviation between two or three quasi-random arrangements was 0 to 8% in e33, 1 to 12% in d33f and 0 to 5% in ε33."], "phases": {"wurtzite": {"static_permittivity_33": {"r²SCAN+rVV10": 19.2, "r²SCAN": 19.51, "PBEsol": 20.64, "LDA": 19.81, "HSE06": 19.21}, "static_permittivity_11": {"r²SCAN+rVV10": 12.81, "r²SCAN": 13.08, "PBEsol": 13.21, "LDA": 12.88, "HSE06": 12.88}, "optical_permittivity_33": {"r²SCAN+rVV10": 6.27, "r²SCAN": 6.23, "PBEsol": 6.92, "LDA": 6.83, "HSE06": 5.83}, "optical_permittivity_11": {"r²SCAN+rVV10": 6.14, "r²SCAN": 6.1, "PBEsol": 6.74, "LDA": 6.68, "HSE06": 5.71}, "e33_C_per_m2": {"r²SCAN+rVV10": 1.7, "r²SCAN": 1.75, "PBEsol": 1.69, "LDA": 1.68, "HSE06": 1.84}, "e31_C_per_m2": {"r²SCAN+rVV10": -0.34, "r²SCAN": -0.21, "PBEsol": -0.42, "LDA": -0.49, "HSE06": -0.11}, "e15_C_per_m2": {"r²SCAN+rVV10": -0.12, "r²SCAN": -0.04, "PBEsol": -0.16, "LDA": -0.2, "HSE06": 0.0}, "d33_pm_per_V": {"r²SCAN+rVV10": 9.9, "r²SCAN": 9.9, "PBEsol": 10.9, "LDA": 10.5, "HSE06": 10.3}, "d31_pm_per_V": {"r²SCAN+rVV10": -3.8, "r²SCAN": -3.5, "PBEsol": -4.3, "LDA": -4.4, "HSE06": -3.4}, "d15_pm_per_V": {"r²SCAN+rVV10": -1.4, "r²SCAN": -0.5, "PBEsol": -1.9, "LDA": -2.4, "HSE06": 0.0}, "d33f_pm_per_V": {"r²SCAN+rVV10": 6.51, "r²SCAN": 6.84, "PBEsol": 6.87, "LDA": 6.38, "HSE06": 7.31}, "e31f_C_per_m2": {"r²SCAN+rVV10": -1.1, "r²SCAN": -0.98, "PBEsol": -1.2, "LDA": -1.27, "HSE06": -0.92}, "thickness_coupling_kt2_percent": {"r²SCAN+rVV10": 6.1, "r²SCAN": 6.5, "PBEsol": 6.0, "LDA": 5.8, "HSE06": 7.3}, "C33_GPa": {"r²SCAN+rVV10": 261, "r²SCAN": 255, "PBEsol": 246, "LDA": 263, "HSE06": 252}, "C11_GPa": {"r²SCAN+rVV10": 259, "r²SCAN": 251, "PBEsol": 253, "LDA": 267, "HSE06": 247}, "C12_GPa": {"r²SCAN+rVV10": 133, "r²SCAN": 125, "PBEsol": 131, "LDA": 140, "HSE06": 121}, "C13_GPa": {"r²SCAN+rVV10": 117, "r²SCAN": 112, "PBEsol": 115, "LDA": 123, "HSE06": 110}, "C44_GPa": {"r²SCAN+rVV10": 85, "r²SCAN": 85, "PBEsol": 80, "LDA": 83, "HSE06": 87}, "sound_speed_along_c_km_per_s": {"r²SCAN+rVV10": 7.16, "r²SCAN": 7.12, "PBEsol": 6.94, "LDA": 7.07, "HSE06": 7.1}, "gap_eV": {"r²SCAN+rVV10": 2.44, "r²SCAN": 2.49, "PBEsol": 2.02, "LDA": 1.97, "HSE06": 3.29}, "lattice_constants_A": {"r²SCAN+rVV10": [3.232, 5.006], "r²SCAN": [3.239, 5.018], "PBEsol": [3.231, 4.996], "LDA": [3.203, 4.953], "HSE06": [3.239, 4.998]}, "what_explains_them_in_r²SCAN+rVV10": {"c_over_a": 1.549, "mean_u": 0.3972, "least_and_most_buckling_of_a_column_A": [0.03, 0.77], "volume_per_cation_site_A3": 22.64, "density_g_per_cm3": 5.422, "by_element": {"Ga": {"coordination": 3.9, "bond_A": 1.948, "bader_charge_e": 1.63, "born_charge_11_33_e": [2.71, 2.83], "shift_against_N_pm_per_MV_per_cm": 0.38, "shift_against_N_pm_per_percent_of_strain": 0.93}, "Be": {"coordination": 3.5, "bond_A": 1.772, "bader_charge_e": 1.73, "born_charge_11_33_e": [1.91, 1.82], "shift_against_N_pm_per_MV_per_cm": 0.44, "shift_against_N_pm_per_percent_of_strain": 0.08}, "Zr": {"coordination": 4.2, "bond_A": 2.086, "bader_charge_e": 2.31, "born_charge_11_33_e": [4.0, 4.69], "shift_against_N_pm_per_MV_per_cm": 0.72, "shift_against_N_pm_per_percent_of_strain": 1.89}, "N": {"coordination": 3.6, "bond_A": 1.921, "bader_charge_e": -1.82, "born_charge_11_33_e": [-2.83, -3.04]}}, "largest_shear_stress_that_the_held_shape_leaves_GPa": 0.7, "effective_polar_frequency_11_33_per_cm": [509, 388], "ions'_part_of_the_permittivity_33": {"linear": 12.93, "between fields of ±1 MV/cm": 12.94}, "with_the_ions_clamped": {"e33_C_per_m2": -0.78, "C33_GPa": 401}, "ions'_part_of_e33_C_per_m2": {"linear": 2.48, "between strains of ±0.5%": 2.48}}}}, "changes": {"from": "GaN, stress-free", "the wurtzite phase's static permittivity along c": {"r²SCAN+rVV10": 8.66, "r²SCAN": 8.88, "PBEsol": 9.45, "LDA": 9.11, "HSE06": 8.93, "methods_agree_on_the_sign": "yes"}, "the wurtzite phase's e33, in C/m²": {"r²SCAN+rVV10": 0.91, "r²SCAN": 1.02, "PBEsol": 0.94, "LDA": 0.87, "HSE06": 1.07, "methods_agree_on_the_sign": "yes"}, "the wurtzite phase's d33 with its plane clamped, in pm/V": {"r²SCAN+rVV10": 4.55, "r²SCAN": 5.02, "PBEsol": 4.91, "LDA": 4.4, "HSE06": 5.39, "methods_agree_on_the_sign": "yes"}, "the wurtzite phase's thickness coupling kt², in %": {"r²SCAN+rVV10": 4.5, "r²SCAN": 5.1, "PBEsol": 4.5, "LDA": 4.1, "HSE06": 5.7, "methods_agree_on_the_sign": "yes"}, "the wurtzite phase's C33, in GPa": {"r²SCAN+rVV10": -143, "r²SCAN": -144, "PBEsol": -136, "LDA": -146, "HSE06": -149, "methods_agree_on_the_sign": "yes"}}, "r²SCAN+rVV10_structure_of_the_wurtzite_phase": {"cell_A": [[9.695, 0.0, 0.0], [0.0, 11.195, 0.0], [0.0, 0.0, 10.012]], "fractional_positions": {"Ga": "0.0071 0.0070 0.0148; 0.1695 0.2459 0.0153; 0.0086 0.0053 0.4966; 0.1649 0.2379 0.5026; 0.0121 0.1682 0.7545; 0.1891 0.4066 0.7501; 0.0075 0.6743 0.2496; 0.0003 0.4934 0.5138; 0.0003 0.6589 0.7499; 0.3152 0.1607 0.2546; 0.4928 0.4004 0.2522; 0.4939 0.2377 0.5270; 0.4801 0.9273 0.2457; 0.4759 0.9497 0.7618; 0.8378 0.2357 0.0033; 0.6642 0.9996 0.4995; 0.8367 0.2400 0.5049; 0.6687 0.1646 0.7585; 0.8288 0.4062 0.7562; 0.6607 0.4939 0.9970; 0.8478 0.9233 0.2466; 0.6668 0.4895 0.5140; 0.8341 0.7469 0.4980; 0.6734 0.6527 0.7647", "Be": "0.0130 0.1605 0.2594; 0.1722 0.3965 0.2661; 0.1674 0.9377 0.2535; 0.1761 0.9680 0.7640; 0.3222 0.0119 0.0071; 0.3189 0.0171 0.5122; 0.3118 0.1580 0.7576; 0.5001 0.4243 0.7582; 0.3410 0.4962 0.9636; 0.3312 0.6492 0.7358; 0.6653 0.9948 0.0090; 0.8383 0.7582 0.0088", "Zr": "0.0164 0.4990 0.9880; 0.1604 0.7691 0.9661; 0.1666 0.7696 0.5159; 0.4862 0.2479 0.9579; 0.4996 0.7597 0.9623; 0.3203 0.6583 0.2106; 0.3309 0.4893 0.4817; 0.5036 0.7581 0.5179; 0.6597 0.1580 0.2358; 0.8517 0.4072 0.2505; 0.6727 0.6689 0.2274; 0.8379 0.9165 0.7593", "N": "0.0124 0.0103 0.2054; 0.1526 0.2532 0.2066; 0.9976 0.1654 0.4356; 0.1489 0.4038 0.4430; 0.0167 0.0007 0.6949; 0.1774 0.2444 0.6949; 0.0036 0.1695 0.9446; 0.1970 0.4120 0.9435; 0.0218 0.5060 0.1932; 0.1562 0.7709 0.1876; 0.9997 0.6617 0.4480; 0.1783 0.9342 0.4351; 0.0027 0.4893 0.7108; 0.1812 0.7319 0.7230; 0.9782 0.6764 0.9429; 0.1741 0.9437 0.9293; 0.3165 0.0012 0.1820; 0.4821 0.2456 0.1768; 0.3350 0.1610 0.4485; 0.5150 0.3985 0.4479; 0.3177 0.0141 0.6848; 0.4987 0.2551 0.7233; 0.3138 0.1539 0.9339; 0.4923 0.4347 0.9333; 0.3207 0.4794 0.2459; 0.4981 0.7601 0.1845; 0.3332 0.6765 0.4403; 0.4932 0.9253 0.4443; 0.3467 0.5039 0.6935; 0.4905 0.7400 0.7308; 0.3254 0.6474 0.9878; 0.4968 0.9403 0.9515; 0.6653 0.9836 0.1866; 0.8494 0.2341 0.1975; 0.6641 0.1651 0.4477; 0.8342 0.4125 0.4563; 0.6564 0.0007 0.6937; 0.8364 0.2425 0.6985; 0.6748 0.1482 0.9585; 0.8293 0.4062 0.9553; 0.6623 0.4839 0.1938; 0.8482 0.7569 0.1863; 0.6701 0.6581 0.4414; 0.8352 0.9142 0.4483; 0.6614 0.4907 0.7059; 0.8314 0.7369 0.6911; 0.6877 0.6674 0.9654; 0.8302 0.9124 0.9588"}}, "run_times": ["one phase's search with PET-MAD, and its r²SCAN+rVV10 relaxations in our DFT code, 2 runs (96 atoms): 109 to 325 s each on 8 vCPUs (AMD EPYC, Intel Xeon).", "r²SCAN+rVV10 relaxations and responses to fields and strains, for 1 phase, in our DFT code (96 atoms): 2,619 s on 16 vCPUs (Intel Xeon).", "the phases relaxed again in r²SCAN, in our DFT code, with steps from PET-MAD (96 atoms): 40 s on 8 vCPUs (AMD EPYC).", "r²SCAN relaxations and responses to fields and strains, for 1 phase, in our DFT code (96 atoms): 1,821 s on 16 vCPUs (AMD EPYC).", "the phases relaxed again in PBEsol, in our DFT code, with steps from PET-MAD (96 atoms): 37 s on 8 vCPUs (AMD EPYC).", "PBEsol relaxations and responses to fields and strains, for 1 phase, in our DFT code (96 atoms): 1,300 s on 16 vCPUs (Intel Xeon).", "the phases relaxed again in LDA, in our DFT code, with steps from PET-MAD (96 atoms): 59 s on 8 vCPUs (Intel Xeon).", "LDA relaxations and responses to fields and strains, for 1 phase, in our DFT code (96 atoms): 2,006 s on 16 vCPUs (Intel Xeon).", "HSE06 relaxations and responses to fields and strains, for 1 phase, in our DFT code (96 atoms): 207 s on one H100."]}